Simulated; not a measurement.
{"formula": "TiGa2", "space_group": "Cmmm", "property": "orbital make-up of the electronic states", "method": {"name": "r²SCAN, with Löwdin's projections of the states", "program": "our DFT code", "known_error": "In our tests on 61 crystals, our DFT code and VASP agreed within 0.05 eV on a centre and 1 point on a share nine times in ten, but another choice of orbitals often changes a share by 10 to 60% of itself, and typically moves a centre by 0.1 eV, or by 0.3 for an early metal's d and 0.7 for a metal's p."}, "notes": ["Our DFT code projects the states on free atoms' orbitals, made orthogonal by Löwdin's method, and our own script averages over energy, so counts and shares are approximate.", "A shell's centre is the mean energy of the middle 80% of its filled states, over all its element's atoms, and its marks are the means around their 10% and 90% points. Its count includes its share of the bonds, so a formally empty shell has one too.", "Energies are from the Fermi level, and states are counted down to −17 eV. A shell may have gaps between its marks, so its centre is a mean and needn't be a level. Weight in a distant band can pull a mark far out, and the centre too.", "Densities of states are of both spins, and are converged to about 5%, except beside narrow peaks and in dips. Those at the Fermi level are averaged over about 0.1 eV, so beside a steep edge they take in its tail.", "The rest of the states lies in shells that aren't named, such as most elements' outer s, or in no orbital, as between the atoms. Most metals' empty p shells aren't projected on, so their neighbours' counts and shares take in part of that weight."], "structure": {"cell": {"a": 3.851, "b": 12.133, "c": 3.961}, "sites": [["Ti", "4i", 0, 0.3479, 0], ["Ga", "2a", 0, 0, 0], ["Ga", "2c", 0.5, 0, 0.5], ["Ga", "4j", 0, 0.1773, 0.5]], "relaxed_in": "r²SCAN", "starting_structure": "a calculated one from the Alexandria database"}, "values": {"filled_shells": {"Ti 3d": {"electrons_per_atom": 3.0, "centre_eV": -1.77, "lower_mark_eV": -5.2, "upper_mark_eV": -0.3}, "Ga 4s": {"electrons_per_atom": 1.0, "centre_eV": -6.82, "lower_mark_eV": -10.4, "upper_mark_eV": -2.6}, "Ga 4p": {"electrons_per_atom": 2.2, "centre_eV": -3.91, "lower_mark_eV": -8.8, "upper_mark_eV": -1.1}}, "states_at_the_fermi_level_per_eV_per_atom": 0.35, "mean_states_per_eV_per_atom_in_ranges_from_the_fermi_level": {"−1.5 to 0 eV": 0.5, "−0.3 to 0 eV": 0.47, "0 to 0.3 eV": 0.3, "0 to 1.5 eV": 0.58}, "shares_at_the_fermi_level_percent": {"Ti 3d": 72, "Ga 4p": 20, "Ga 4s": 5, "the rest": 3}, "states_at_the_fermi_level_per_eV_per_atom_of_its_element": {"Ti 3d": 0.76, "Ga 4s": 0.025, "Ga 4p": 0.11}}, "ground_state": {"method": "r²SCAN", "program": "our DFT code", "energy_above_hull_meV_per_atom": 0, "magnetic_order": "none"}, "notes_on_the_results": {"notes": ["Within 1.5 eV of the Fermi level the density of states, per eV and atom and averaged over about 0.1 eV, is highest (1.12) at the upper end of that range. Within 1.5 eV of the Fermi level it is lowest (0.28) at +0.30 eV."]}, "run_times": {"this_property": ["Our DFT code, r²SCAN single point with density of states (6 atoms, 900 k-points, 5,508-point k-mesh for the density of states): 21 s on 16 vCPUs (AMD EPYC)."]}}